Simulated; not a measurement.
{"formula": "Ca4SbAsO", "space_group": "I4mm", "property": "surface energy and band edges", "of": {"face": "(1 0 1)", "terminations": ["Ca, with As at 0.81 Å beneath it as cut", "CaO, with Ca at 0.67 Å beneath it as cut"]}, "method": {"name": "r²SCAN on a slab", "program": "dft"}, "notes": ["The slab's two sides differ, so its energy and stress are their means, and any pair of numbers is in the order of the terminations.", "The slab is bare and stoichiometric. A learned potential (PET-OMat) chose its cut.", "The values leave out spin–orbit coupling.", "The remaining notes are on the crystal's structure and ground state.", "The gap in r²SCAN is typically 20 to 30% too narrow, by our tests.", "With spin–orbit coupling a gap in r²SCAN is usually too narrow, so it needn't be nearer the real one than the gap without."], "caution": "Some of these results are doubtful; see the notes after them.", "values": {"mean_surface_energy_J_per_m2": null, "ionisation_energy_eV": null, "electron_affinity_eV": null}, "structure": {"cell": {"a": 4.594, "c": 16.121}, "sites": [["Ca", "2a", 0, 0, 0], ["Ca", "2a", 0, 0, 0.3458], ["Ca", "4b", 0, 0.5, 0.1581], ["Sb", "2a", 0, 0, 0.8026], ["As", "2a", 0, 0, 0.5286], ["O", "2a", 0, 0, 0.1462]], "relaxed_in": "r²SCAN", "starting_structure": "a calculated one, made by putting other elements into a structure from the Materials Project or the Crystallography Open Database and relaxing it with the learned potential PET-OMat", "slab": {"atoms": 42, "thickness_A": 26.5, "surface_cell": {"a": 4.59, "b": 8.69, "gamma": 105.3}}}, "ground_state": {"method": "r²SCAN", "program": "dft", "energy_above_hull_meV_per_atom": 1, "magnetic_order": "none"}, "notes_on_the_results": {"notes": ["As cut, the slab has an electric field inside, from a polar cut or from charge that passes between its sides, and it wasn't relaxed. Another termination of this face needn't have one. Such a field tilts a slab's levels, and makes its energy depend on its thickness. So its figures are unreliable, and none is given as a value.", "The cut breaks 7.8 Ca–As (3.10 to 3.28 Å), 7.8 Ca–Sb (3.27 to 3.32 Å) and 5.2 Ca–O (2.30 to 3.22 Å) bonds per nm², for the two new faces together."], "on_the_method": {"known_error": "None applies, since it gives no value."}}, "run_times": {"this_property": ["The learned potential PET-OMat, first guess at the structure, which DFT may not use (7 atoms): 12 s on 4 vCPUs (AMD EPYC).", "The learned potential PET-OMat, screening and relaxations of candidate slabs, 4 runs (at most 128 atoms): from 38 s (1 face) to 3.5 min (13 faces) on 16 vCPUs, summing to 5.5 min.", "r²SCAN single point, 11 runs: from 13 s (7 atoms, 75 k-points) to 3.7 min (7 atoms, 1,260 k-points) on 4 vCPUs (Intel Xeon), summing to 14 min.", "r²SCAN single point, 16 runs: from 18 s (21 atoms, 144 k-points, cell with vacuum) to 16 min (84 atoms, 48 k-points, cell with vacuum) on 16 vCPUs, summing to 53 min.", "r²SCAN relaxation in a fixed cell, 4 runs (cell with vacuum): from 22 s (28 atoms, 6 k-points, 5 steps) to 3.4 min (84 atoms, 4 k-points, 7 steps) on 16 vCPUs, summing to 5.6 min.", "r²SCAN single point with band energies, 2 runs (cell with vacuum): 2.6 min (42 atoms, 12 k-points, bands at 20 k-points) and 6.5 min (84 atoms, 10 k-points, bands at 18 k-points) on 16 vCPUs (Intel Xeon).", "r²SCAN single point with band energies (7 atoms, 75 k-points, bands at 1 k-point): 9 s on 4 vCPUs (Intel Xeon).", "HSE06 single point with band energies (7 atoms, 75 k-points, bands at 2 k-points): 12 s on 16 vCPUs (AMD EPYC).", "HSE06 single point, 2 runs (cell with vacuum): 73 s (56 atoms, 3 k-points) and 76 s (28 atoms, 4 k-points) on 16 vCPUs.", "Together these used 21 vCPU-hours.", "These runs were for 6 cuts of its faces together."]}}